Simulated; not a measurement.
{"formula": "La3ZnAlS7", "space_group": "P6_3", "property": "surface energy and band edges", "of": {"face": "(1 1 -2 0)", "termination": "La, with S at 0.56 Å beneath it as cut"}, "method": {"name": "r²SCAN on a slab, with HSE06 for the band edges that are marked so", "program": "dft", "known_error": "In our tests on ten faces, ionisation energies were on average 0.4 eV off in HSE06 and 0.8 in r²SCAN, and up to 1.1 and 1.7 too low (MgO), and seven faces' affinities 0.3 and 0.4 eV off on average, and up to 0.9 and 1.2; the surface energy is untested."}, "notes": ["The band edges are the crystal's own, and leave out the face's states in the gap.", "The cut isn't flat, but goes round some atoms.", "The cut breaks 14.7 La–S (2.87 to 3.46 Å) bonds per nm², for the two new faces together.", "The slab is bare and stoichiometric. A learned potential (PET-OMat) chose its cut and starting positions, from which r²SCAN relaxed it, with its middle held. A reconstruction may have been missed.", "The remaining notes are on the crystal's structure and ground state.", "The gap in r²SCAN is typically 20 to 30% too narrow, by our tests."], "caution": "The crystal's structure or ground state is in some doubt; see the notes after the results.", "values": {"surface_energy_J_per_m2": 0.78, "ionisation_energy_eV": 4.49, "electron_affinity_eV": 1.77, "ionisation_energy_hse06_eV": 4.82, "electron_affinity_hse06_eV": 1.52, "gap_at_face_eV": 2.6, "empty_surface_states_below_conduction_bottom_eV": 0.12, "tensile_surface_stress_averaged_over_directions_N_per_m": 0.3, "outer_atoms_move_out_from_slab_middle_A": {"La": -0.41}}, "structure": {"cell": {"a": 10.277, "c": 6.118}, "sites": [["La", "6c", 0.1377, 0.3752, 0], ["Zn", "2a", 0, 0, 0.0635], ["Al", "2b", "1/3", "2/3", 0.4189], ["S", "2b", "1/3", "2/3", 0.7827], ["S", "6c", 0.0927, 0.2486, 0.5334], ["S", "6c", 0.1037, 0.5831, 0.2723]], "relaxed_in": "r²SCAN", "starting_structure": "a calculated one from the Materials Project", "slab": {"atoms": 72, "thickness_A": 15.4, "surface_cell": {"a": 6.12, "b": 17.8, "gamma": 90.0}}}, "ground_state": {"method": "r²SCAN", "program": "dft", "energy_above_hull_meV_per_atom": 7, "magnetic_order": "none"}, "notes_on_the_results": {"notes": ["The remaining notes are on the crystal's structure and ground state.", "The crystal's relaxation moved far from the starting structure."]}, "run_times": {"this_property": ["The learned potential PET-OMat, first guess at the structure, which DFT may not use (24 atoms): 9 s on 4 vCPUs (Intel Xeon).", "The learned potential PET-OMat, screening and relaxations of candidate slabs, 4 runs (at most 128 atoms): from 87 s (1 face) to 9.4 min (13 faces) on 16 vCPUs, summing to 15 min.", "r²SCAN single point, 11 runs: from 12 s (48 atoms, 4 k-points, cell with vacuum) to 8.2 min (120 atoms, 25 k-points, cell with vacuum) on 16 vCPUs (AMD EPYC), summing to 16 min.", "r²SCAN single point, 2 runs: 41 s (48 atoms, 2 k-points, cell with vacuum) and 44 s (24 atoms, 40 k-points) on 4 vCPUs (AMD EPYC).", "r²SCAN single point, 4 runs: from 20 s (24 atoms, 16 k-points) to 3.7 min (48 atoms, 8 k-points, cell with vacuum) on 4 vCPUs, summing to 5.0 min.", "r²SCAN relaxation in a fixed cell (48 atoms, 6 k-points, cell with vacuum, 5 steps): 29 s on 16 vCPUs (AMD EPYC).", "r²SCAN relaxation in a fixed cell, 5 runs (cell with vacuum): from 25 s (48 atoms, 3 k-points, 5 steps) to 46 s (72 atoms, 6 k-points, 6 steps) on 16 vCPUs (AMD EPYC), summing to 2.7 min.", "r²SCAN single point with band energies, 3 runs (72 atoms, cell with vacuum): from 48 s (4 k-points, bands at 6 k-points) to 2.6 min (8 k-points, bands at 14 k-points) on 16 vCPUs (AMD EPYC), summing to 5.4 min.", "r²SCAN single point with band energies, 2 runs (24 atoms, bands at 1 k-point): 16 s (16 k-points) and 27 s (36 k-points) on 4 vCPUs (AMD EPYC).", "HSE06 single point with band energies (24 atoms, 36 k-points, bands at 4 k-points): 46 s on 32 vCPUs (AMD EPYC).", "HSE06 single point, 3 runs (48 atoms, cell with vacuum): from 58 s (2 k-points) to 73 s (4 k-points) on 16 vCPUs (AMD EPYC), summing to 3.3 min.", "Together these used 12 vCPU-hours.", "These runs were for 4 cuts of its faces together."]}}